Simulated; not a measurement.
{"formula": "YHPo", "space_group": "P-6m2", "property": "electric field gradients and quadrupole couplings", "method": {"name": "r²SCAN", "program": "dft", "known_error": "In our tests on 74 crystals, 83 quadrupole couplings of various elements lay typically 10% from the measured ones, and within 25% four times in five, though small ones can be far off."}, "notes": ["The gradients are for atoms at rest. Vzz is the tensor's principal value of largest size. A coupling is the size of eQVzz/h, for the isotope's tabulated quadrupole moment Q (Stone, IAEA, INDC(NDS)-0833, 2021).", "Spin–orbit coupling is left out, which can move the gradients at and beside Po. In our tests it moved some heavy elements' by next to nothing, and Bi's in Bi₂Se₃ by over half.", "We haven't compared a gradient at Po with measurement, so the known error doesn't cover it.", "Our tests had no ²H.", "The remaining notes are on the crystal's structure and ground state.", "Nearly all the compounds of Po from which the hull is built are copies of like elements' compounds, so a missing competing phase is likelier than usual.", "Without spin–orbit coupling, the gap in r²SCAN of a compound of Pb, Bi or Po can be far wider than the real one, as it is in PbTe and Bi₂Te₃.", "With spin–orbit coupling a gap in r²SCAN is usually too narrow, so it needn't be nearer the real one than the gap without."], "values": {"sites": {"Y": {"Vzz_1e21_V_per_m2": 2.23, "asymmetry": 0.0}, "H": {"Vzz_1e21_V_per_m2": -0.33, "asymmetry": 0.0, "Vzz_axis": "along c", "isotope": "2H", "quadrupole_coupling_size_MHz": 0.023, "highest_NQR_line_MHz": 0.017}, "Po": {"Vzz_1e21_V_per_m2": 19.9, "asymmetry": 0.0}}}, "structure": {"cell": {"a": 4.071, "c": 4.364}, "sites": [["Y", "1a", 0, 0, 0], ["H", "1c", "1/3", "2/3", 0], ["Po", "1f", "2/3", "1/3", 0.5]], "relaxed_in": "r²SCAN", "starting_structure": "a guess, made by putting other elements into another crystal's structure, with its cell estimated from like compounds, by learned potentials and a fit to DFT's volumes"}, "ground_state": {"method": "r²SCAN", "program": "dft", "energy_above_hull_meV_per_atom": 0, "magnetic_order": "none"}, "run_times": {"this_property": ["r²SCAN single point with electric field gradients (3 atoms, 9×9×9 k-mesh): 7 s on 4 vCPUs (Intel Xeon)."]}}